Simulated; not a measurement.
{"formula": "Na3Bi", "space_group": "Fm-3m", "property": "relaxed structure and formation energy", "method": {"name": "r²SCAN+rVV10", "program": "our DFT code", "known_error": "On compounds with a large volume per atom in our tests, it missed measured formation enthalpies by 0.06 eV per atom and volumes by 1.7% on average. Its competing phases and elements may have used one too. Put on one zero, their energies agreed within 0.13 meV per atom in nine of ten, but about one magnetic run in fifty ended in another state."}, "notes": ["A learned potential took the relaxation's first steps, and DFT finished it. No distortion of lower symmetry was looked for, except any that an order of spins or orbitals brings, so the crystal may be unstable against one.", "The values with spin–orbit coupling rest on a further run, with no atom moved. All the others leave it out. In our tests on six compounds, our DFT code and VASP differed by 0.01 eV per atom on average in the coupling's effect on the formation energy.", "The hull is built from a list of measured and predicted phases of these elements, in the same method. Most of those were relaxed by a learned potential and then loosely by DFT, which in a few left the potential's cell as it was.", "Without spin–orbit coupling, which lowers free atoms of Tl, Pb, Bi and Po, the cohesive energy is too high.", "A label such as Na1 counts that element's sites, in the structure's order.", "The formation energy is relative to bcc Na and rhombohedral Bi.", "The relaxed crystal is itself among the listed phases, one from the Materials Project.", "Without spin–orbit coupling, the gap in r²SCAN+rVV10 of a compound of Pb, Bi or Po can be far wider than the real one, as it is in PbTe and Bi₂Te₃.", "With spin–orbit coupling a gap in r²SCAN+rVV10 is usually too narrow, so it needn't be nearer the real one than the gap without."], "caution": "Some of these results are doubtful; see the notes after them.", "values": {"formation_energy_eV_per_atom": -0.486, "energy_above_hull_meV_per_atom": 10, "cohesive_energy_eV_per_atom": 1.97, "band_gap_eV": 0.27, "gap_is_direct": true, "least_direct_gap_eV": 0.27, "density_g_per_cm3": 4.27, "volume_Å3_per_atom": 27.05, "magnetic_order": "none", "formation_energy_with_spin_orbit_eV_per_atom": -0.472, "band_gap_with_spin_orbit_eV": 0.0, "dimensions_of_bonding": 3, "is_polar": false, "nearest_neighbours_Å": {"Na–Bi": 3.28, "Na–Na": 3.28}, "neighbours": {"Na1": "8 Na at 3.28 Å and 6 Bi at 3.78 Å", "Na2": "10 Na (4 at 3.28 and 6 at 3.78 Å) and 4 Bi at 3.28 Å", "Bi": "14 Na (8 at 3.28 and 6 at 3.78 Å)"}, "lowest_mixture_of_other_formulas": [{"formula": "Na5Bi2", "space_group": "Ibam", "share_of_atoms": 0.875, "formation_energy_eV_per_atom": -0.421, "structure_is_from": "Alexandria"}, {"formula": "Na", "share_of_atoms": 0.125}], "energy_above_that_mixture_meV_per_atom": -117}, "measured": ["Measured on Na3Bi (6-layer polytype, P63/mmc): band gap 0.07 eV (film, 4 layers, 4.5 K, scanning tunnelling spectroscopy).", "Measured on Na3Bi (P63/mmc): band gap 0.3 eV (film, 2 layers, 5 K, scanning tunnelling spectroscopy).", "Measured on Na3Bi (6-layer polytype, P63/mmc): band gap 0.07 eV (film, 3 layers, 4.5 K, scanning tunnelling spectroscopy).", "Measured on Na3Bi (P63/mmc): band gap 0.36 eV (film, 1 layer, 5 K, scanning tunnelling spectroscopy).", "Measured on Na3Bi (bilayer (two triple layers), (001) oriented, P63/mmc): band gap 0.41 eV (few layers, film, 2 layers, 5 K, scanning tunnelling spectroscopy).", "Measured on Na3Bi (P63/mmc): density 3.7 g/cm³ (X-ray density).", "Measured on Na3Bi (hexagonal, P63/mmc): density 3.7 g/cm³ (calculated density).", "Measured on BiNa3 (P63/mmc): formation enthalpy -0.4936 eV/atom.", "Measured on Na3Bi (P63/mmc): formation enthalpy -180 kJ/mol, or -0.46 eV/atom (powder, experimental enthalpy quoted from thermochemical tables).", "Measured on Na3Bi (P63/mmc): formation enthalpy -180 kJ/mol (powder, experimental enthalpy quoted from thermochemical tables)."], "structure": {"cell": {"a": 7.564}, "sites": [["Na", "4a", 0, 0, 0], ["Na", "8c", 0.25, 0.25, 0.25], ["Bi", "4b", 0.5, 0.5, 0.5]], "relaxed_in": "r²SCAN+rVV10", "before_relaxation": {"source": "a calculated one from the Materials Cloud three-dimensional crystals database, as copied in the data set Massive Atomic Diversity", "space_group": "Fm-3m", "cell": {"a": 7.594}, "sites": [["Na", "4a", 0, 0, 0], ["Na", "8c", 0.25, 0.25, 0.25], ["Bi", "4b", 0.5, 0.5, 0.5]]}}, "notes_on_the_results": {"notes": ["With a gap as narrow as this crystal's, r²SCAN+rVV10 can put the wrong valley lowest, as it does in Ge.", "The crystal lies 10 meV per atom above another structure of this formula, a measured one (COD 1010291) in space group P6_3/mmc. That structure has a formation energy of −0.495 eV per atom and 30.5 Å³ per atom, and is listed with 8 atoms in its primitive cell. On its own mesh of k-points, that structure's gap is 0.3 eV in r²SCAN+rVV10 (a full calculation, which looks between those k-points, may find it up to 1 eV narrower, or closed).", "No moments survive from a start with parallel spins.", "The band gap is direct, at Γ.", "With spin–orbit coupling it has no gap, as the valence and conduction bands touch."]}, "run_times": {"relaxation_and_ground_state": ["Our DFT code, r²SCAN+rVV10 single point, 5 runs (4 atoms): from 4 s (7×7×7 k-mesh) to 6 s (5×5×5 k-mesh, spin-polarised) on 4 vCPUs (AMD EPYC), summing to 23 s.", "Our DFT code, r²SCAN+rVV10 relaxation (4 atoms, 6×6×6 k-mesh, 4 steps): 5 s on 4 vCPUs (AMD EPYC).", "Our DFT code, r²SCAN+rVV10 single point with band energies, 3 runs (4 atoms, 6×6×6 k-mesh): from 5 s (bands at 2 k-points) to 6 s (bands at 45 k-points) on 4 vCPUs (AMD EPYC), summing to 16 s.", "Our DFT code, r²SCAN+rVV10+SOC single point with band energies (4 atoms, 5×5×5 k-mesh, bands at 6 k-points): 6 s on 4 vCPUs (AMD EPYC).", "Together these used 3.3 vCPU-minutes."]}}